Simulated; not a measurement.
{"formula": "Sr2LaMg9", "space_group": "R-3m", "property": "surface energy and work function", "of": {"face": "(1 0 -1 1)", "termination": "half a plane of La, with Mg at 0.43 Å beneath it as cut"}, "method": {"name": "r²SCAN on a slab", "program": "dft", "known_error": "In our r²SCAN tests, work functions were 0.2 eV too low on average and up to 0.7 (37 faces of 16 crystals), and five elements' mean surface energies within 21% of measurement; compounds' are untested."}, "notes": ["The surface stress is rough: in our test on one face of a metal, it went from 0.8 to 1.9 N/m with the mesh and the thickness.", "The cut leaves half of one plane on each side, and a face that ends in a whole plane can have very different values.", "The cut breaks 13.9 La–Mg (3.62 to 3.99 Å), 12.4 Sr–Mg (3.64 to 3.82 Å), 10.8 Mg–Mg (3.06 to 3.62 Å), 3.1 Sr–Sr (3.92 Å) and 1.5 Sr–La (4.32 Å) bonds per nm², for the two new faces together.", "The slab is bare and stoichiometric. A learned potential (PET-OMat) chose its cut and starting positions, from which r²SCAN relaxed it. A reconstruction may have been missed, and no other thickness was tried."], "values": {"surface_energy_J_per_m2": 0.73, "work_function_eV": 2.86, "tensile_surface_stress_averaged_over_directions_N_per_m": 0.4, "outer_atoms_move_out_from_slab_middle_A": {"La": -0.58}}, "structure": {"cell": {"a": 6.269, "c": 30.446}, "sites": [["Sr", "6c", 0, 0, 0.1418], ["La", "3a", 0, 0, 0], ["Mg", "3b", 0, 0, 0.5], ["Mg", "6c", 0, 0, 0.3337], ["Mg", "18h", 0.1661, 0.8339, 0.2524]], "relaxed_in": "r²SCAN", "starting_structure": "a calculated one from the Alexandria database", "slab": {"atoms": 48, "thickness_A": 10.7, "surface_cell": {"a": 10.77, "b": 12.54, "gamma": 73.1}}}, "ground_state": {"method": "r²SCAN", "program": "dft", "energy_above_hull_meV_per_atom": 30, "magnetic_order": "none"}, "notes_on_the_results": {"notes": ["Another cut of this face gives 0.75 J/m², as the mean of its two sides."]}, "run_times": {"this_property": ["The learned potential PET-OMat, first guess at the structure, which DFT may not use (12 atoms): 15 s on 4 vCPUs (AMD EPYC).", "The learned potential PET-OMat, screening and relaxations of candidate slabs, 3 runs (at most 112 atoms): from 51 s (1 face) to 6.3 min (12 faces) on 16 vCPUs (AMD EPYC), summing to 8.1 min.", "r²SCAN relaxation in a fixed cell, 5 runs (cell with vacuum, 4 steps): from 38 s (24 atoms, 36 k-points) to 3.3 min (48 atoms, 24 k-points) on 16 vCPUs, summing to 9.1 min.", "r²SCAN single point, 10 runs: from 13 s (12 atoms, 567 k-points) to 2.5 min (24 atoms, 390 k-points) on 16 vCPUs, summing to 12 min.", "Together these used 7.9 vCPU-hours.", "These runs were for 5 cuts of its faces together."]}}